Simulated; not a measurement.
{"formula": "WTe2", "space_group": "Pmn2_1", "property": "pair of antisites", "of": {"defect": "Te and W on each other's sites", "charge": 0}, "method": {"name": "r²SCAN+rVV10 supercell, relaxed in a fixed cell", "program": "dft", "known_error": "It wasn't checked against measurement; in seven tests a larger cell changed it by up to 0.34 eV, and may change it by more where the two atoms aren't neighbours or leave their sites."}, "notes": ["An element's sites are numbered in the order in which the structure lists them.", "The values leave out spin–orbit coupling."], "caution": "The crystal's structure or ground state is in some doubt; see the notes after the results.", "structure": {"cell": {"a": 3.5, "b": 6.278, "c": 14.379}, "sites": [["W", "2a", 0, 0.0565, 0], ["W", "2a", 0, 0.5882, 0.4852], ["Te", "2a", 0, 0.1921, 0.3914], ["Te", "2a", 0, 0.3144, 0.8481], ["Te", "2a", 0, 0.6603, 0.0938], ["Te", "2a", 0, 0.8453, 0.6372]], "relaxed_in": "r²SCAN+rVV10", "starting_structure": "a calculated one from the Materials Project"}, "values": {"energy_to_exchange_two_nearby_atoms_eV": null}, "ground_state": {"method": "r²SCAN+rVV10", "program": "dft", "energy_above_hull_meV_per_atom": 0, "magnetic_order": "none"}, "notes_on_the_results": {"notes": ["Its energy isn't settled. It moves atoms over 5.1 Å away by up to 1.1 Å, so the whole supercell is changing its structure. In a supercell of 48 atoms that repeats every 9.4 Å, the calculation gave 4.77 eV for the exchange of Te1–W2 (4.50 Å). A lone swap's energy in this crystal may be very different, so nothing here counts as a value. A learned potential (PET-OMat) gave DFT its first guess.", "The remaining notes are on the crystal's structure and ground state.", "The ground state's bands, in r²SCAN+rVV10, touch or overlap only slightly, and that functional can close a real gap."]}, "run_times": {"this_property": ["The learned potential PET-OMat, relaxations of a supercell with an antisite pair, 2 runs (48 atoms): 74 s (8 defect positions) and 83 s (12 defect positions) on 16 vCPUs (AMD EPYC).", "r²SCAN+rVV10 relaxation in a fixed cell, 9 runs (48 atoms, 16 k-points): from 9.4 min (5 steps) to 35 min (12 steps) on 16 vCPUs, summing to 3.7 h.", "r²SCAN+rVV10 single point, 19 runs: from 38 s (12 atoms, 432 k-points) to 21 min (48 atoms, 108 k-points) on 16 vCPUs, summing to 3.3 h.", "r²SCAN+rVV10 single point (12 atoms, 64 k-points): 57 s on 4 vCPUs (Intel Xeon).", "Together these used 112 vCPU-hours.", "Its runs, timed or not, include those on the perfect crystal."]}}